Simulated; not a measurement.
{"material": "Pm-3m MgAg(111) on P6/mmm YSi₂(11-20)", "family": "joints between two conductors", "design": {"substrate": "YSi2 P6/mmm", "film": "MgAg", "fit": 1}, "method": "One abrupt interface between two stoichiometric slabs in vacuum, at 0 K, with the film strained to the substrate. Indices are on the axes of each space group's standard setting. Each crystal was relaxed beforehand in r²SCAN+rVV10 in VASP. The learned potential PET-MAD ranked its faces and endings, and with D3 chose the arrangement, and but for magnetic metals and some other magnets set the film's thinning and inner displacements and each slab's far face, which DFT holds as they are. r²SCAN+rVV10 in our DFT code (PAW, 480 eV, dipole correction) relaxed up to 6 Å on each side of the interface, and the same atoms of each slab alone, for up to three pairs of endings. The values are those of the pair with the highest work of separation less the cost of its two cuts, which is the potential's less what the bare slabs gain in DFT.", "check_against_measurements": {"summary": "The works were compared with published values for 30 pairs. The 6 pairs of solid elements, whose values rest on estimated surface energies, were 0.27 J/m² off (root mean square), but the 24 of a metal on a carbide, nitride or boride, mostly measured as liquid drops and then raised by 28% (the median by which the solid metals' calculated surface energies exceed their liquids' measured surface tensions), were 1.3 J/m² too high on average, and their differences hardly beat predicting none (1.15 against 1.26 J/m²). The work functions of 41 faces, nearly all of elements, were 0.31 eV off, and 0.11 eV too low on average. Works between other compounds, and the distance, are unchecked. About a fifth of the library was added after this comparison: most of its magnets, ordered alloys and semimetals, every crystal of over 24 atoms, and those with Pr, Nd or a noble gas.", "properties": {"work of separation": {"bar": "missed, with an error in a change of 1.18 J/m², against a bar of 0.45 and 1.44 for predicting no change", "least_change_taken_as_resolved": "1.45 J/m²"}, "contact potential": {"bar": "missed, with an error in a change of 0.41 eV, against a bar of 0.30 and 0.82 for predicting no change", "least_change_taken_as_resolved": "0.45 eV"}}}, "warnings": ["Nothing tests how far the two crystals would react in time, or whether this interface could be grown. Other faces, endings or oxygen contents can give very different values."], "substrate": {"formula": "YSi2", "space_group": "P6/mmm", "lattice_lengths_A": [4.067, 4.067, 3.975], "face": "(11-20)", "cells_in_the_ending": 1, "outer_planes_before_relaxing": "YSi₂, YSi₂ at 2.0 Å", "on_the_relaxed_bare_face": "each element's outermost atom lies at a depth of 0.0 Å for Si and 0.3 Å for Y", "bare_work_function_eV": 3.81}, "film": {"formula": "MgAg", "space_group": "Pm-3m", "lattice_lengths_A": [3.286, 3.286, 3.286], "face": "(111)", "cells_in_the_ending": 1, "outer_planes_before_relaxing": "Ag, Mg at 0.9 Å, Ag at 1.9 Å, Mg at 2.8 Å", "on_the_relaxed_bare_face": "each element's outermost atom lies at a depth of 0.0 Å for Ag and 0.6 Å for Mg", "note": "The lattice lengths are the unstrained crystal's, and the bare levels the strained film's.", "bare_work_function_eV": 3.91}, "fit": "3 cells of MgAg(111) on 2 of YSi₂(11-20), with [11-2] along [0001], in 56.0 Å² and 78 atoms; the film is strained by +1.1% and −1.2% in the plane and +0.3% along its normal", "values": {"work_of_separation_J_per_m2": 1.56, "shortest_distance_across_A": 2.48, "contact_potential_eV": 0.11}, "standard_errors": {}, "definitions": {"work_of_separation_J_per_m2": "The energy to part the interface into two relaxed slabs, with the film still strained.", "shortest_distance_across_A": "The shortest distance between an atom of the substrate and one of the film.", "contact_potential_eV": "The film's work function less the substrate's, on the bare faces that join."}, "search": ["the learned potential PET-MAD, with D3's dispersion, relaxed 32 placings of 2 pairs of endings, and has a work of separation of 1.80 J/m² for this one", "YSi₂ ends, before relaxing and in one cell of its face, in YSi₂, YSi₂ at 2.0 Å", "MgAg ends, before relaxing and in one cell of its face, in Ag, Mg at 0.9 Å, Ag at 1.9 Å, Mg at 2.8 Å"], "other_endings": ["in the same DFT with MgAg ending in Mg, Ag at 0.9 Å, Mg at 1.9 Å, Ag at 2.8 Å, which ranks 0.17 J/m² behind: contact potential −0.38 eV and work of separation 1.37 J/m², with a bare work function of 3.42 eV for MgAg and Ag–Si nearest across (its joined cell's furthest atom, of Mg, moved 0.53 Å)"], "bonding": "shortest distance across 2.48 Å (Ag–Si, the film's atom first); contacts within 1.17 times their covalent radii and 0.7 Å of both atoms' shortest: Ag–Si 7.1 per nm² at 2.48–2.58 Å, Mg–Si 3.6 per nm² at 2.86 Å, Ag–Y 3.6 per nm² at 2.99–3.00 Å, Mg–Y 3.6 per nm² at 3.47–3.48 Å", "structure": {"cell_A": [[-7.951, 0.0, 0.0], [-3.975, -7.044, 0.0], [0.0, 0.0, 38.4]], "symbols": "Y Si Si Y Si Si Y Si Si Y Si Si Y Si Si Y Si Si Y Si Si Y Si Si Y Si Si Y Si Si Y Si Si Y Si Si Mg Ag Mg Ag Mg Ag Mg Ag Mg Ag Mg Ag Mg Ag Mg Ag Mg Ag Mg Ag Mg Ag Mg Ag Mg Ag Mg Ag Mg Ag Mg Ag Mg Ag Mg Ag Mg Ag Mg Ag Mg Ag", "substrate_atoms": 36, "positions_from_the_learned_potential_A": [[-7.96, -3.51, 7.37], [-5.96, -5.81, 7.1], [-5.97, -1.22, 7.11], [-7.95, -7.04, 9.16], [-5.97, -2.31, 9.19], [-5.97, -4.72, 9.19], [-7.95, -3.52, 11.22], [-5.96, -5.88, 11.21], [-5.96, -1.16, 11.21], [-3.97, -0.0, 13.22], [-5.95, -2.36, 13.21], [-5.95, -4.69, 13.21], [-7.96, -3.53, 15.14], [-5.96, -5.87, 15.24], [-5.96, -1.19, 15.23], [-3.95, -0.2, 17.14], [-6.26, -2.31, 17.27], [-6.26, -4.75, 17.27], [-3.98, -3.51, 7.37], [-9.94, -5.81, 7.1], [-1.99, -1.22, 7.11], [-3.98, -7.04, 9.16], [-1.99, -2.31, 9.19], [-9.94, -4.72, 9.19], [-3.98, -3.52, 11.22], [-9.94, -5.88, 11.21], [-1.98, -1.16, 11.21], [-7.95, -0.0, 13.22], [-2.02, -2.36, 13.22], [-9.96, -4.69, 13.22], [-4.0, -3.53, 15.3], [-9.89, -5.86, 15.24], [-1.94, -1.2, 15.24], [-3.95, -6.86, 17.13], [-1.89, -2.36, 17.29], [-9.85, -4.7, 17.28], [-2.37, -3.53, 31.3], [-9.0, -5.88, 30.33], [-3.72, -5.88, 29.5], [-2.4, -3.53, 28.5], [-9.04, -5.88, 27.55], [-3.76, -5.88, 26.64], [-2.45, -3.53, 25.7], [-9.08, -5.88, 24.75], [-3.81, -5.89, 23.75], [-2.47, -3.52, 22.97], [-9.18, -5.91, 22.0], [-3.97, -5.94, 20.73], [-2.4, -3.53, 20.14], [-9.43, -5.97, 19.36], [-6.34, -1.18, 31.3], [-5.03, -3.53, 30.33], [-7.69, -3.53, 29.5], [-6.38, -1.18, 28.5], [-5.07, -3.53, 27.55], [-7.74, -3.53, 26.64], [-6.43, -1.18, 25.7], [-5.1, -3.53, 24.75], [-7.76, -3.53, 23.89], [-6.47, -1.24, 22.82], [-5.09, -3.52, 21.84], [-7.87, -3.52, 21.19], [-6.63, -1.4, 19.89], [-4.78, -3.52, 18.98], [-6.34, -5.87, 31.3], [-1.05, -1.18, 30.33], [-3.72, -1.18, 29.5], [-6.38, -5.88, 28.5], [-1.09, -1.18, 27.55], [-3.76, -1.18, 26.64], [-6.43, -5.88, 25.7], [-1.13, -1.18, 24.75], [-3.81, -1.16, 23.75], [-6.46, -5.8, 22.82], [-1.24, -1.14, 22.0], [-3.97, -1.11, 20.73], [-6.64, -5.65, 19.89], [-1.47, -1.08, 19.36]], "relaxed_positions_A": [[-7.96, -3.51, 7.37], [-5.96, -5.81, 7.1], [-5.97, -1.22, 7.11], [-7.95, -7.04, 9.16], [-5.97, -2.31, 9.19], [-5.97, -4.72, 9.19], [-7.95, -3.52, 11.22], [-5.96, -5.88, 11.21], [-5.96, -1.16, 11.21], [-3.97, -0.0, 13.19], [-5.94, -2.35, 13.21], [-5.96, -4.67, 13.2], [-7.96, -3.52, 15.12], [-5.96, -5.87, 15.2], [-5.96, -1.18, 15.24], [-3.94, -0.15, 17.1], [-6.3, -2.31, 17.29], [-6.15, -4.72, 17.26], [-3.98, -3.51, 7.37], [-9.94, -5.81, 7.1], [-1.99, -1.22, 7.11], [-3.98, -7.04, 9.16], [-1.99, -2.31, 9.19], [-9.94, -4.72, 9.19], [-3.98, -3.52, 11.22], [-9.94, -5.88, 11.21], [-1.98, -1.16, 11.21], [-7.95, 0.0, 13.2], [-1.99, -2.37, 13.2], [-9.97, -4.69, 13.21], [-3.99, -3.52, 15.23], [-9.91, -5.85, 15.23], [-1.95, -1.2, 15.22], [-3.97, -6.88, 17.1], [-1.98, -2.39, 17.29], [-9.76, -4.71, 17.29], [-2.38, -3.53, 31.43], [-9.02, -5.88, 30.46], [-3.73, -5.88, 29.63], [-2.42, -3.53, 28.64], [-9.06, -5.88, 27.68], [-3.78, -5.88, 26.77], [-2.47, -3.53, 25.83], [-9.09, -5.88, 24.88], [-3.83, -5.9, 23.83], [-2.48, -3.52, 23.04], [-9.2, -5.9, 22.06], [-3.96, -5.94, 20.79], [-2.44, -3.54, 20.19], [-9.38, -5.95, 19.4], [-6.36, -1.18, 31.43], [-5.04, -3.53, 30.46], [-7.71, -3.53, 29.63], [-6.39, -1.19, 28.64], [-5.09, -3.53, 27.68], [-7.75, -3.53, 26.77], [-6.44, -1.19, 25.83], [-5.12, -3.53, 24.88], [-7.76, -3.54, 23.95], [-6.47, -1.24, 22.9], [-5.1, -3.51, 21.92], [-7.86, -3.52, 21.2], [-6.63, -1.33, 19.96], [-4.88, -3.45, 19.1], [-6.36, -5.88, 31.43], [-1.07, -1.18, 30.46], [-3.73, -1.19, 29.63], [-6.39, -5.88, 28.64], [-1.11, -1.19, 27.68], [-3.78, -1.19, 26.77], [-6.44, -5.88, 25.83], [-1.14, -1.19, 24.88], [-3.82, -1.16, 23.83], [-6.48, -5.81, 22.87], [-1.24, -1.14, 22.05], [-3.95, -1.09, 20.79], [-6.6, -5.67, 19.92], [-1.45, -1.12, 19.38]], "largest_force_eV_per_A": 0.024}, "run_times": ["structure search with the learned potential PET-MAD and D3 (78 atoms): 133 s on 16 vCPUs (AMD EPYC).", "r²SCAN+rVV10 relaxation of a slab in our DFT code, 5 runs (36 to 78 atoms): 43 to 111 s each on 16 vCPUs (AMD EPYC, Intel Xeon).", "r²SCAN+rVV10 single point of a slab in our DFT code, 5 runs (36 to 78 atoms): 28 to 352 s each on 16 vCPUs (AMD EPYC, Intel Xeon)."]}